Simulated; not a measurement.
{"formula": "TaNbPd6", "space_group": "Pmm2", "property": "electric field gradients and quadrupole couplings", "method": {"name": "r²SCAN", "program": "our DFT code", "known_error": "In our tests on 74 crystals, 83 quadrupole couplings of various elements lay typically 10% from the measured ones, and within 25% four times in five, though small ones can be far off."}, "notes": ["The gradients are for atoms at rest. Vzz is the tensor's principal value of largest size. A coupling is the size of eQVzz/h, for the isotope's tabulated quadrupole moment Q (Stone, IAEA, INDC(NDS)-0833, 2021). A site's number counts its element's sites in the structure's order.", "Spin–orbit coupling is left out, which can move the gradients at and beside Ta. In our tests it moved some heavy elements' by next to nothing, and Bi's in Bi₂Se₃ by over half."], "caution": "Some of these results are doubtful; see the notes after them.", "structure": {"cell": {"a": 4.566, "b": 5.492, "c": 4.867}, "sites": [["Ta", "1a", 0, 0, 0], ["Nb", "1d", 0.5, 0.5, 0.3101], ["Pd", "1b", 0, 0.5, 0.9959], ["Pd", "1c", 0.5, 0, 0.3129], ["Pd", "2g", 0, 0.2494, 0.4917], ["Pd", "2h", 0.5, 0.2497, 0.8182]], "relaxed_in": "r²SCAN", "starting_structure": "a calculated one from the Open Quantum Materials Database"}, "values": {"sites": {"Ta": {"Vzz_1e21_V_per_m2": 12.5, "asymmetry": 0.11, "isotope": "181Ta", "quadrupole_coupling_size_MHz": 955, "highest_NQR_line_MHz": 204}, "Nb": {"Vzz_1e21_V_per_m2": 5.41, "asymmetry": 0.13, "Vzz_axis": "along b (towards a neighbouring Pd)", "isotope": "93Nb", "quadrupole_coupling_size_MHz": 41.8, "highest_NQR_line_MHz": 6.96}, "Pd1": {"Vzz_1e21_V_per_m2": 10.2, "asymmetry": 0.57, "isotope": "105Pd", "quadrupole_coupling_size_MHz": 163, "highest_NQR_line_MHz": 46.4}, "Pd2": {"Vzz_1e21_V_per_m2": 10.7, "asymmetry": 0.54, "isotope": "105Pd", "quadrupole_coupling_size_MHz": 170, "highest_NQR_line_MHz": 48.5}, "Pd3": {"Vzz_1e21_V_per_m2": -0.69, "asymmetry": 0.77, "isotope": "105Pd", "quadrupole_coupling_size_MHz": 11.1, "highest_NQR_line_MHz": 3.04}, "Pd4": {"Vzz_1e21_V_per_m2": -0.69, "asymmetry": 0.03, "isotope": "105Pd", "quadrupole_coupling_size_MHz": 11.1, "highest_NQR_line_MHz": 3.32}}}, "ground_state": {"method": "r²SCAN", "program": "our DFT code", "energy_above_hull_meV_per_atom": 6, "magnetic_order": "none"}, "notes_on_the_results": {"notes": ["By Löwdin's projections, Nb's d orbitals hold 4.10 electrons, and dxy + dx²−y² − (dxz + dyz)/2 − dz² is +0.14, with z along the axis of Vzz. These counts move charge from anions to cations, so they compare only between sites with like neighbours, and to about 0.03 electron. A positive imbalance makes Vzz more positive, but uneven p orbitals, which aren't counted, often outweigh it.", "The gradient at Pd1, Pd2, Pd3 and Pd4 is what is left of large parts that cancel. In our repeats of gradients over 0.3 × 10²¹ V/m² that passed our other checks, our DFT code's and VASP's sizes differed by over a quarter at 3 of 36 sites of Pd and 12 of 55 of Pt.", "At Ta, Pd1, Pd2, Pd3 and Pd4, a coarser mesh of k-points may change the gradient by up to a quarter, or by 0.04 × 10²¹ V/m² where it is small."]}, "run_times": {"this_property": ["Our DFT code, r²SCAN single point with electric field gradients, 2 runs (8 atoms): 22 s (1,440 k-points) and 39 s (3,120 k-points) on 16 vCPUs (AMD EPYC).", "Our DFT code, r²SCAN single point (8 atoms, 756 k-points): 65 s on 4 vCPUs (AMD EPYC).", "Together these used 21 vCPU-minutes."]}}